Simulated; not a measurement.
{"formula": "K4Pu3SbS8", "space_group": "R-3m", "property": "relaxed structure and formation energy", "method": {"name": "r²SCAN+rVV10", "program": "dft", "known_error": "On compounds of Pa to Cm in our tests, with or without rVV10, it missed over 50 measured formation enthalpies by 0.07 to 0.08 eV per atom and 147 volumes by 2.2% on average."}, "notes": ["A learned potential took the relaxation's first steps, and DFT finished it. No distortion of lower symmetry was looked for, except any that an order of spins or orbitals brings, so the crystal may be unstable against one.", "The values with spin–orbit coupling rest on a further run, with no atom moved and the spins started along c. All the others leave it out. With Pa to Cm we haven't tested the coupling's effect on the formation energy against measurement, and it can differ much between functionals and between programs.", "The hull is built from a list of measured and predicted phases of these elements, in the same method. Most of those were relaxed by a learned potential and then loosely by DFT, which in a few left the potential's cell as it was.", "In our tests the cohesive energies of Th to Cm missed by up to 1 eV per atom.", "The density takes Pu's mass number as 244.", "A label such as K1 counts that element's sites, in the structure's order.", "Our list of phases has no other structure of this formula, so none was compared.", "A partly filled 5f shell has several states in r²SCAN, and a calculation can end in one that is up to 0.1 eV per atom above the lowest, with another gap and another ranking of the magnetic orders.", "The moments on plutonium are the spins alone, without the orbital moment, which opposes the spin and is usually as large or larger. The real moments on plutonium, and their order, may be quite different, or they may vanish. With five 5f electrons plutonium's real moment is about 1 μB at most, and with six it is zero, so a larger spin here doesn't mean a larger real moment.", "Plutonium has no stable isotope, so this crystal is radioactive.", "Whether the band gap is direct is left open, since the calculated cell is nearly 4 copies of a smaller one, whose bands it folds together. r²SCAN puts the filled 5f levels of plutonium too high and the empty ones too low, so the real gap may be much wider than r²SCAN's.", "With spin–orbit coupling a gap in r²SCAN+rVV10 is usually too narrow, so it needn't be nearer the real one than the gap without.", "r²SCAN+rVV10 can choose the wrong magnetic order, or give one to a crystal that really has none."], "caution": "Some of these results are doubtful; see the notes after them.", "values": {"formation_energy_eV_per_atom": -1.691, "energy_above_hull_meV_per_atom": 6, "cohesive_energy_eV_per_atom": 4.33, "band_gap_eV": 0.86, "density_g_per_cm3": 4.96, "volume_Å3_per_atom": 26.51, "magnetic_order": "ferromagnetic", "kind_of_order_is_decided_in_this_method": false, "net_moment_μB_per_formula_unit": 15.0, "formation_energy_with_spin_orbit_eV_per_atom": -1.675, "band_gap_with_spin_orbit_eV": 0.72, "dimensions_of_bonding": 3, "is_polar": false, "nearest_neighbours_Å": {"Sb–S": 2.79, "Pu–S": 2.81, "K–S": 3.18}, "neighbours": {"K1": "6 S at 3.20 Å [KS₆ octahedron, angles 81 to 99°]", "K2": "6 S at 3.18 Å [KS₆ octahedron, angles 80 to 100°]", "Pu": "6 S at 2.81 Å [PuS₆ octahedron, angles 85 to 95°]", "Sb": "6 S at 2.79 Å [SbS₆ octahedron, angles 86 to 94°]", "S1": "3 Pu at 2.81 Å and 3 K at 3.18 Å", "S2": "1 Sb at 2.79 Å, 2 Pu at 2.81 Å and 3 K (2 at 3.18 and 1 at 3.20 Å)"}, "lowest_mixture_of_other_formulas": [{"formula": "KPuS2", "space_group": "R-3m", "share_of_atoms": 0.75, "formation_energy_eV_per_atom": -1.972, "structure_is_by_analogy": true}, {"formula": "KSbS2", "space_group": "C2/c", "share_of_atoms": 0.25, "formation_energy_eV_per_atom": -0.869, "structure_is_from": "the Materials Project"}], "energy_above_that_mixture_meV_per_atom": 6}, "structure": {"cell": {"a": 8.238, "c": 21.654}, "sites": [["K", "3a", 0, 0, 0], ["K", "9e", 0.5, 0, 0], ["Pu", "9d", 0.5, 0, 0.5], ["Sb", "3b", 0, 0, 0.5], ["S", "6c", 0, 0, 0.2358], ["S", "18h", 0.1678, 0.8322, 0.0982]], "relaxed_in": "r²SCAN+rVV10", "before_relaxation": {"source": "a calculated one from the Alexandria database", "space_group": "R-3m", "cell": {"a": 8.238, "c": 21.94}, "sites": [["K", "3a", 0, 0, 0], ["K", "9e", 0.5, 0, 0], ["Pu", "9d", 0.5, 0, 0.5], ["Sb", "3b", 0, 0, 0.5], ["S", "6c", 0, 0, 0.233], ["S", "18h", 0.1664, 0.8336, 0.0996]]}}, "notes_on_the_results": {"notes": ["Through its 6 S, Pu shares edges with 4 Pu and 2 Sb. Through its 6 S, Sb shares edges with 6 Pu. That count leaves out K.", "The formation energy is relative to bcc K, distorted δ-Pu (not its usual form, antiferromagnetic in r²SCAN+rVV10, unlike the real metal), rhombohedral Sb and orthorhombic S₈.", "The magnetic order is undecided, since the lowest states are too close to rank with confidence.", "Spin–orbit coupling changes the gap by at most a third, and on average narrows the direct gaps by under a third of the least one, so the bands are taken not to be inverted by it."]}, "run_times": {"relaxation_and_ground_state": ["The learned potential PET-OMat, first guess at the structure, which DFT may not use (16 atoms): 5 s on 4 vCPUs (AMD EPYC).", "r²SCAN+rVV10 single point (16 atoms, 3×3×3 k-mesh, spin-polarised): 85 s on 4 vCPUs (Intel Xeon).", "r²SCAN+rVV10 single point, 10 runs (spin-polarised): from 17 s (32 atoms, 32 k-points, light settings) to 2.6 min (32 atoms, 49 k-points) on 16 vCPUs, summing to 12 min.", "r²SCAN+rVV10 relaxation (16 atoms, 4×4×4 k-mesh, spin-polarised, 6 steps): 2.4 min on 16 vCPUs (Intel Xeon).", "r²SCAN+rVV10 single point with band energies, 3 runs (16 atoms, spin-polarised): from 19 s (3×3×3 k-mesh, bands at 14 k-points) to 30 s (98 k-points, bands at 53 k-points) on 16 vCPUs (AMD EPYC), summing to 76 s.", "r²SCAN+rVV10+SOC single point with band energies, 2 runs (16 atoms, 3×3×3 k-mesh): 88 s (bands at 14 k-points) and 12 min (with a search for the band edges over many further k-points) on 16 vCPUs.", "Together these used 7.7 vCPU-hours."]}}